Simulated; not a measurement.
{"formula": "Rb2Zr(AsO4)2", "space_group": "P-3", "property": "Bader charges", "method": {"name": "r²SCAN, with Bader's analysis of the density", "program": "our DFT code", "known_error": "In our tests on over 100 crystals, our DFT code's and VASP's mean charges of an element differed by 0.01 e in the median, and by about 0.3 e at most, in perchlorates, where our DFT code's match a calculation with all the electrons."}, "notes": ["A Bader charge is not an oxidation state: in a salt it's usually smaller, and in an alloy it also counts how the atoms share the space.", "Our own script averages the atoms' charges, and gives any maximum of the density on a bond between two like atoms of a non-metal or metalloid to those atoms.", "The remaining notes are on the crystal's structure and ground state.", "The gap in r²SCAN is typically 20 to 30% too narrow, by our tests."], "values": {"mean_charges_e": {"Rb": 0.89, "Zr": 2.79, "As": 2.84, "O": -1.28}, "mean_basin_volumes_Å3": {"Rb": 27.0, "Zr": 10.1, "As": 7.7, "O": 17.5}}, "structure": {"cell": {"a": 5.373, "c": 9.581}, "sites": [["Rb", "2d", "1/3", "2/3", 0.3516], ["Zr", "1a", 0, 0, 0], ["As", "2d", "1/3", "2/3", 0.8149], ["O", "2d", "1/3", "2/3", 0.6414], ["O", "6g", 0.0683, 0.3448, 0.8733]], "relaxed_in": "r²SCAN", "starting_structure": "a calculated one, made by putting other elements into a structure from the Materials Project or the Crystallography Open Database and relaxing it with the learned potential PET-OMat"}, "ground_state": {"method": "r²SCAN", "program": "our DFT code", "energy_above_hull_meV_per_atom": 0, "magnetic_order": "none"}, "notes_on_the_results": {"notes": ["The basins leave out 8% of the cell, where the density is under 0.001 electrons per bohr³."]}, "run_times": {"this_property": ["Our DFT code, r²SCAN single point with Bader charges (13 atoms, 196 k-points): 32 s on 4 vCPUs (Intel Xeon)."]}}